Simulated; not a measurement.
{"formula": "CsPbI3", "space_group": "Pnma", "property": "spin–orbit splittings at the band edges", "method": {"name": "r²SCAN with spin–orbit coupling", "program": "dft", "known_error": "In our tests on 11 semiconductors with no atom heavier than tellurium, r²SCAN's split-off energies were typically 5% under the measured ones (in Carrier and Wei, arXiv:cond-mat/0403409), while its gaps are usually too narrow, and its spin splittings have had only one test against measurement (Sakano et al., arXiv:1205.3005)."}, "notes": ["The bands, and so the gap, were made self-consistent with spin–orbit coupling, with no atom moved.", "The crystal has an inversion, which with time reversal keeps every level twofold, so no band's spins are split.", "The remaining notes are on the crystal's structure and ground state.", "A real form can lie above another if it is made at high pressure or temperature. DFT can also misrank two forms, as r²SCAN puts rutile above anatase, and hcp Co above bcc.", "Without spin–orbit coupling, the gap in r²SCAN+rVV10 of a halide of Tl or Pb is typically about 10% too narrow.", "With spin–orbit coupling a gap in r²SCAN+rVV10 is usually too narrow, so it needn't be nearer the real one than the gap without."], "caution": "The crystal's structure or ground state is in some doubt; see the notes after the results.", "values": {"r²SCAN_gap_without_the_coupling_eV": 2.08, "r²SCAN_gap_with_the_coupling_eV": 1.0, "valence_top_at": "Γ", "conduction_bottom_at": "Γ", "valence_spin_splitting_meV": 0, "valence_spin_splitting_coefficient_α_eV_Å": 0, "conduction_spin_splitting_meV": 0, "conduction_spin_splitting_coefficient_α_eV_Å": 0}, "structure": {"cell": {"a": 9.057, "b": 12.462, "c": 8.275}, "sites": [["Cs", "4c", 0.09, 0.25, 0.4608], ["Pb", "4a", 0, 0, 0], ["I", "4c", 0.4975, 0.25, 0.5826], ["I", "8d", 0.1898, 0.5392, 0.6788]], "relaxed_in": "r²SCAN+rVV10", "starting_structure": "a measured one from the Crystallography Open Database"}, "ground_state": {"method": "r²SCAN+rVV10", "program": "dft", "energy_above_hull_meV_per_atom": 26, "magnetic_order": "none"}, "notes_on_the_results": {"notes": ["Without the coupling, neither edge is a threefold level that lies clear of the other bands, so no split-off energy is given.", "The remaining notes are on the crystal's structure and ground state.", "The crystal lies 26 meV per atom above another structure of this formula, a measured one (COD 4127358) in space group Pnma too but with its atoms arranged differently.", "The ground state's band edges weren't searched for again with spin–orbit coupling, so its gap with that may be too wide."]}, "run_times": {"this_property": ["r²SCAN single point (20 atoms, 18 k-points): 33 s on 4 vCPUs (Intel Xeon).", "r²SCAN single point (20 atoms, 54 k-points): 19 s on 16 vCPUs (AMD EPYC).", "r²SCAN single point with band energies (20 atoms, 18 k-points, bands at 47 k-points): 37 s on 16 vCPUs (AMD EPYC).", "r²SCAN single point with band energies (20 atoms, 18 k-points, bands at 4 k-points): 46 s on 4 vCPUs (Intel Xeon).", "r²SCAN+SOC single point with band energies (20 atoms, 18 k-points, with a search for the band edges over many further k-points): 41 s on 16 vCPUs (AMD EPYC).", "Together these used 31 vCPU-minutes."]}}